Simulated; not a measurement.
{"formula": "KHICl", "space_group": "Pm", "property": "Bader charges", "method": {"name": "r²SCAN+rVV10, with Bader's analysis of the density", "program": "our DFT code", "known_error": "In our tests on over 100 crystals, our DFT code's and VASP's mean charges of an element differed by 0.01 e in the median, and by about 0.3 e at most, in perchlorates, where our DFT code's match a calculation with all the electrons."}, "notes": ["A Bader charge is not an oxidation state: in a salt it's usually smaller, and in an alloy it also counts how the atoms share the space.", "Our own script averages the atoms' charges, and gives any maximum of the density on a bond between two like atoms of a non-metal or metalloid to those atoms.", "The values leave out spin–orbit coupling.", "The remaining notes are on the crystal's structure and ground state.", "The gap of a halide in r²SCAN+rVV10 is typically 25 to 35% too narrow, by our tests.", "With spin–orbit coupling a gap in r²SCAN+rVV10 is usually too narrow, so it needn't be nearer the real one than the gap without."], "values": {"mean_charges_e": {"K": 0.85, "H": 0.35, "I": -0.72, "Cl": -0.48}, "mean_basin_volumes_Å3": {"K": 22.6, "H": 4.0, "I": 56.9, "Cl": 36.5}}, "structure": {"cell": {"a": 4.782, "b": 4.591, "c": 6.5, "beta": 99.71}, "sites": [["K", "1a", 0, 0, 0], ["H", "1b", 0.1542, 0.5, 0.5172], ["I", "1b", 0.4577, 0.5, 0.8286], ["Cl", "1b", 0.9532, 0.5, 0.3441]], "relaxed_in": "r²SCAN+rVV10", "starting_structure": "a calculated one from the Alexandria database"}, "ground_state": {"method": "r²SCAN+rVV10", "program": "our DFT code", "energy_above_hull_meV_per_atom": 57, "magnetic_order": "none"}, "notes_on_the_results": {"notes": ["The basins leave out 15% of the cell, where the density is under 0.001 electrons per bohr³."]}, "run_times": {"this_property": ["Our DFT code, r²SCAN+rVV10 single point with Bader charges (4 atoms, 280 k-points): 23 s on 4 vCPUs (Intel Xeon)."]}}